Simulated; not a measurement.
{"subject": "A step of wet etching: the Si–H bond of SiH₂(GeH₃)–H, attacked in water by H₂O₂ with NH₃, as an oxidant, with 3 further water molecules", "context": "The cluster is a free molecule that stands for one site of SiGe, with no lattice to hold it. The etchant is met in the SC-1 clean. Clusters and etchants are crossed systematically, so this needn't be a workable etch, and one step's rate isn't a film's etch rate.", "cluster_smiles": "[GeH3][SiH2:1][H:2]", "etchant_smiles": "[OH:3][OH:4].N", "numbered_atoms": "1 is the centre, 2 leaves it, and 3 or an atom like it attacks, and parts from 4. Protons on N, O, S and halogens are free to move, so the names are of the starting forms.", "total_charge": 0, "method": {"search": "A learned potential (OrbMol-v2), with a correction for the solvent that we fitted to DFT, searched at random for the complexes, intermediates and saddles, with protons passing directly or by way of the other molecules. It kept only paths on which the named etchant breaks the named bond, though a water may bind the centre too, and which leave the cluster's other bonds whole. So an attack by another of the molecules, on another bond or on a capping group may be faster. Most of that search ran on a quicker network that we taught to copy the potential, which then refined the lowest. All structures are closed shells, so no path by way of radicals, or of the solid's own electrons and holes, was searched.", "structures_and_vibrations": "B3LYP-D4 in PySCF, in a C-PCM continuum of water with SMD's radii (but at least 2 Å for metals), then converged the lowest candidates, followed each saddle downhill to both its ends by relaxations in short steps, and gave the vibrations, by differences of its forces. Its basis is def2-SVP on H to F, and def2-TZVP on heavier atoms without the main groups' f functions, with diffuse functions on N, chalcogens and halogens. Every structure, vibration and energy here is from DFT or beyond. ", "energies": "Final energies are single points by PySCF, in the def2-TZVPD basis with density fitting, in SMD's continuum of water at 25 °C, with SMD18's radii for Br and I and at least 2 Å for each metal. Elements past Kr have def2's scalar-relativistic core potentials, and there is no other relativity, no spin–orbit coupling and no counterpoise correction. The second continuum is C-PCM, with 1.2 times the van der Waals radii (1.32 Å for H, and at least 2.4 Å for metals) and no surface tensions. The values in a vacuum are on the same structures. There most ions with two or more negative charges don't bind their last electrons, which only the basis holds in. CCSD(T) is a composite estimate of its basis limit in a vacuum, with ωB97M-V's solvation energy added: Hartree–Fock in quadruple zeta, MP2's correlation extrapolated from triple and quadruple zeta (both by PySCF), and Psi4's DLPNO-CCSD(T) less its local MP2 in triple zeta, with its normal cut-offs, but for a tight one on pairs and looser ones on triples. The bases are jun-cc-pV(n+d)Z for H, B to F and Al to Cl, cc-pwCVnZ for the d block, and aug-cc-pwCVnZ less its highest diffuse shell for the heavier p block, with core potentials from Cu on. The d block's outer cores and the heavier p block's d shells are correlated, and other cores are frozen. On 14 small reactions of ours, the local approximation was 0.014 eV (0.6% of their mean size) from canonical CCSD(T) on average, and at most 0.04 eV (3%), and bound every complex a little too weakly.", "charges_and_bond_orders": "Charges, Wiberg's bond orders (both in intrinsic atomic orbitals) and frontier levels are ωB97M-V's in SMD. Atoms are numbered by their lines in that point's own structure, and angles are in degrees.", "free_energies": "A free energy adds to each method's energy the zero-point and thermal terms of a rigid rotor and harmonic oscillator, with Grimme's free-rotor entropy for soft modes, at 1 mol/L. Each state is the lowest arrangement that was found for it, with no symmetry number or entropy of conformers, so values are for one bond. Changes of conformer and of hydrogen bonds, the moves of protons away from an intermediate's centre or within the reactants' and products' complexes, and a metal's uptake of water are all taken to be fast.", "barriers_and_rates": "The barrier is the largest rise in free energy along the path, from the separate reactants, their complex, or any intermediate that is reached before that rise's top. B3LYP-D4, with estimated thermal terms, judges which minima off the path are so reached. But where such a minimum seemed deep enough to raise the barrier, and its way in lay within about 30 kJ/mol of that top, ωB97M-V at 25 °C settles it for all methods. Every method's barrier is along the path that is lowest by ωB97M-V, which needn't be its own lowest. Rates are Eyring's, with no tunnelling or recrossing. The continuum is that of pure water at 25 °C at every temperature, which is a rough stand-in for a hot or concentrated bath, and its own entropy is counted in the energy. Bringing molecules together costs a gas's entropy here, so a barrier from the separate reactants probably grows too fast with temperature, by roughly 15 kJ/mol in 100 K, and these rates give no reliable activation energy."}, "known_errors": "These calculations missed their check against measurements, in every method. On 31 measured rates of molecules in water, ωB97M-V's barriers are 13 kJ/mol (17%) off on average, which is over a hundredfold in rate. It orders 49 of 53 clearly different pairs of molecules' rates rightly, but its differences are about as far off as the measured ones are large. Against 19 etch rates of Si, Ge and their compounds, each taken as one site's barrier, it's 27 kJ/mol (30%) off, and orders only 16 of 21 clear pairs rightly, so it doesn't predict selectivities. Its 22 activation energies are 30 kJ/mol (51%) too low on average. No molecule tested an oxidation, fluoride's attack on Si, or any bond of Si or Ge but Si–O, and nothing tested HfO₂, ZrO₂, a low-k film or any III–V compound but AlN. For Si–Si and Si–H bonds, ωB97M-V's barriers are 4 kJ/mol (5%) off on average against five etch rates of silicon, in baths with no oxidant. In our oxidations by peroxides, ωB97M-V is on average 14 kJ/mol (about 12% of the barrier) above CCSD(T) at 100 highest saddles whose O–O is over 1.7 Å, by up to 49, but on average level with it at 292 shorter ones. So a barrier with a long O–O is probably too high, and its choice between two mechanisms with unlike O–O lengths is unreliable. The products' complex is the lowest oxidised form that was found, which may lie further steps beyond the last saddle. In our own tests, three new searches in place of the one, with an earlier and less thorough way of following them up, moved 102 barriers by 4 kJ/mol (6%) on average, 13 of them by over 10, and by at most 26. Converging and vibrating the structures again in a triple-zeta basis on every atom moved 21 smaller cases' barriers by 1.2 kJ/mol (1.4%) on average, and by at most 4. The forces leave out the grid's response. Adding it, on a finer grid, moved 34 structures' free energies by 0.3 kJ/mol on average (0.4% of a typical barrier), and by at most 3.", "separate_reactants": {"about": "The zero of every level is the cluster alone at 1 mol/L, and the etchant together with its waters at 1 mol/L, each in the continuum. That leaves out the coming together of NH₃ and H₂O₂ from a dilute bath, whose free energy is +3 kJ/mol by ωB97M-V at 1 mol/L, from three waters round each.", "cluster": {"centre": "Si1", "centre's_charge": 0.43, "centre's_neighbours": [{"atoms": "Si1–H3", "group": "H, which leaves", "length_ang": 1.486, "bond_order": 0.96, "charge": -0.13}, {"atoms": "Si1–Ge2", "group": "GeH₃", "length_ang": 2.39, "bond_order": 1.01, "charge": 0.23, "angle_from_the_leaving_atom": 110}, {"atoms": "Si1–H4", "group": "H", "length_ang": 1.486, "bond_order": 0.96, "charge": -0.13, "angle_from_the_leaving_atom": 109}, {"atoms": "Si1–H5", "group": "H", "length_ang": 1.486, "bond_order": 0.96, "charge": -0.13, "angle_from_the_leaving_atom": 109}], "highest_filled_eV": -10.049, "lowest_empty_eV": 1.314}, "etchant_with_its_waters": {"molecules": "H₂O₂ + NH₃ + 3 H₂O", "highest_filled_eV": -10.094}}, "mechanism": "oxidation in several steps", "lowest_path_found": [{"point": "the reactants' complex", "molecules": "GeSiH₆ + H₂O₂ + NH₃ + 3 H₂O", "free_energy_at_25_C_kJ_per_mol": {"ωB97M-V": 26.3, "PBE0-D3(BJ)": 25.3, "r²SCAN-D4": 26.8, "LC-ωPBE-D3(BJ)": 25.8, "ωB97M-V in C-PCM": 36.3}, "energy_without_thermal_terms_by_ωB97M-V_kJ_per_mol": -22.6, "centre": "Si2", "centre's_charge": 0.42, "centre's_neighbours": [{"atoms": "Si2–H3", "group": "H, which leaves", "length_ang": 1.487, "bond_order": 0.96, "charge": -0.13}, {"atoms": "Si2–Ge1", "group": "GeH₃", "length_ang": 2.389, "bond_order": 1.01, "charge": 0.23, "angle_from_the_leaving_atom": 110}, {"atoms": "Si2–H13", "group": "H", "length_ang": 1.483, "bond_order": 0.96, "charge": -0.13, "angle_from_the_leaving_atom": 109}, {"atoms": "Si2–H14", "group": "H", "length_ang": 1.487, "bond_order": 0.96, "charge": -0.12, "angle_from_the_leaving_atom": 108}], "imaginary_modes_counted_as_real_per_cm": ["37i"]}, {"point": "saddle 1", "what": "Between the two ends of its descents, Si2–O4 forms.", "unstable_mode_per_cm": "78i", "that_mode_mostly_changes": ["Si2–O4"], "free_energy_at_25_C_kJ_per_mol": {"ωB97M-V": 58.5, "PBE0-D3(BJ)": 58.7, "r²SCAN-D4": 53.1, "LC-ωPBE-D3(BJ)": 61.7, "ωB97M-V in C-PCM": 63.6}, "energy_without_thermal_terms_by_ωB97M-V_kJ_per_mol": -0.2, "centre": "Si2", "centre's_charge": 0.49, "centre's_neighbours": [{"atoms": "Si2–H3", "group": "H, which leaves", "length_ang": 1.484, "bond_order": 0.94, "charge": -0.15}, {"atoms": "Si2–Ge1", "group": "GeH₃", "length_ang": 2.394, "bond_order": 0.97, "charge": 0.19, "angle_from_the_leaving_atom": 118}, {"atoms": "Si2–O4", "group": "O(O)", "length_ang": 2.299, "bond_order": 0.17, "charge": -0.53, "hydrogen_bonds_accepted": 2, "angle_from_the_leaving_atom": 82}, {"atoms": "Si2–H13", "group": "H", "length_ang": 1.489, "bond_order": 0.93, "charge": -0.16, "angle_from_the_leaving_atom": 115}, {"atoms": "Si2–H14", "group": "H", "length_ang": 1.521, "bond_order": 0.86, "charge": -0.22, "angle_from_the_leaving_atom": 100}]}, {"point": "intermediate 1", "what": "an adduct", "molecules": "GeSiH₇O₂⁻ + NH₄⁺ + 3 H₂O", "free_energy_at_25_C_kJ_per_mol": {"ωB97M-V": 54.3, "PBE0-D3(BJ)": 54.7, "r²SCAN-D4": 47.8, "LC-ωPBE-D3(BJ)": 59.6, "ωB97M-V in C-PCM": 59.4}, "energy_without_thermal_terms_by_ωB97M-V_kJ_per_mol": -7.6, "centre": "Si2", "centre's_charge": 0.55, "centre's_neighbours": [{"atoms": "Si2–H3", "group": "H, which leaves", "length_ang": 1.492, "bond_order": 0.92, "charge": -0.18}, {"atoms": "Si2–Ge1", "group": "GeH₃", "length_ang": 2.413, "bond_order": 0.93, "charge": 0.15, "angle_from_the_leaving_atom": 120}, {"atoms": "Si2–O4", "group": "O(O)", "length_ang": 2.0, "bond_order": 0.3, "charge": -0.52, "hydrogen_bonds_accepted": 2, "angle_from_the_leaving_atom": 88}, {"atoms": "Si2–H13", "group": "H", "length_ang": 1.498, "bond_order": 0.91, "charge": -0.18, "angle_from_the_leaving_atom": 116}, {"atoms": "Si2–H14", "group": "H", "length_ang": 1.548, "bond_order": 0.81, "charge": -0.26, "angle_from_the_leaving_atom": 96}]}, {"point": "saddle 2", "what": "Between the two ends of its descents, H3–O4 forms, Si2–H3 breaks and O4–O5 breaks.", "unstable_mode_per_cm": "632i", "that_mode_mostly_changes": ["H3–O4", "O4–O5"], "free_energy_at_25_C_kJ_per_mol": {"ωB97M-V": 113.5, "PBE0-D3(BJ)": 95.7, "r²SCAN-D4": 65.6, "LC-ωPBE-D3(BJ)": 133.2, "ωB97M-V in C-PCM": 114.7}, "energy_without_thermal_terms_by_ωB97M-V_kJ_per_mol": 58.2, "centre": "Si2", "centre's_charge": 0.69, "centre's_neighbours": [{"atoms": "Si2–H3", "group": "H, which leaves", "length_ang": 1.613, "bond_order": 0.54, "charge": -0.19}, {"atoms": "Si2–Ge1", "group": "GeH₃", "length_ang": 2.418, "bond_order": 0.91, "charge": 0.14, "angle_from_the_leaving_atom": 92}, {"atoms": "Si2–O4", "group": "O(O)", "length_ang": 1.756, "bond_order": 0.56, "charge": -0.56, "hydrogen_bonds_accepted": 1, "angle_from_the_leaving_atom": 63}, {"atoms": "Si2–H13", "group": "H", "length_ang": 1.502, "bond_order": 0.89, "charge": -0.19, "angle_from_the_leaving_atom": 95}, {"atoms": "Si2–H14", "group": "H", "length_ang": 1.513, "bond_order": 0.8, "charge": -0.24, "angle_from_the_leaving_atom": 157}], "other_changing_bonds": [{"atoms": "H3–O4", "length_ang": 1.754, "bond_order": 0.2}, {"atoms": "O4–O5", "length_ang": 1.675, "bond_order": 0.74}]}, {"point": "the products' complex", "molecules": "GeSiH₅O⁻ + NH₄⁺ + 4 H₂O", "free_energy_at_25_C_kJ_per_mol": {"ωB97M-V": -390.2, "PBE0-D3(BJ)": -392.3, "r²SCAN-D4": -394.3, "LC-ωPBE-D3(BJ)": -393.0, "ωB97M-V in C-PCM": -387.7}, "energy_without_thermal_terms_by_ωB97M-V_kJ_per_mol": -448.8, "centre": "Si2", "centre's_charge": 0.91, "centre's_neighbours": [{"atoms": "Si2–H3", "group": "H(O), which leaves", "length_ang": 3.889, "bond_order": 0, "charge": 0.41}, {"atoms": "Si2–Ge1", "group": "GeH₃", "length_ang": 2.403, "bond_order": 0.93, "charge": 0.13}, {"atoms": "Si2–O5", "group": "O", "length_ang": 1.616, "bond_order": 0.9, "charge": -1.03, "hydrogen_bonds_accepted": 3}, {"atoms": "Si2–H13", "group": "H", "length_ang": 1.497, "bond_order": 0.88, "charge": -0.2}, {"atoms": "Si2–H14", "group": "H", "length_ang": 1.497, "bond_order": 0.88, "charge": -0.2}], "imaginary_modes_counted_as_real_per_cm": ["4i"]}], "barrier": {"at_25_C_kJ_per_mol": {"ωB97M-V": 113.5, "PBE0-D3(BJ)": 95.7, "r²SCAN-D4": 65.6, "LC-ωPBE-D3(BJ)": 133.2, "ωB97M-V in C-PCM": 114.7}, "range_over_the_methods_kJ_per_mol": 67.6, "that_range_as_percent_of_ωB97M-V's_barrier": 60, "by_ωB97M-V_it_runs": "from the separate reactants to saddle 2", "its_parts_by_ωB97M-V_kJ_per_mol": {"energy_in_a_vacuum": 65.1, "the_continuum": -6.9, "zero_point_energy": 4.3, "thermal_enthalpy": -0.4, "minus_T_times_entropy": 51.3}, "the_same_rise_by_the_structures'_B3LYP-D4_kJ_per_mol": 106.4}, "rates": [{"celsius": 25, "barrier_by_ωB97M-V_kJ_per_mol": 113.5, "log10_of_the_rate_per_second_with_1_mol_per_L_of_etchant_with_its_parts_together": {"ωB97M-V": -7.1, "PBE0-D3(BJ)": -4.0, "r²SCAN-D4": 1.3, "LC-ωPBE-D3(BJ)": -10.5, "ωB97M-V in C-PCM": -7.3}}, {"celsius": 80, "barrier_by_ωB97M-V_kJ_per_mol": 123.2, "log10_of_the_rate_per_second_with_1_mol_per_L_of_etchant_with_its_parts_together": {"ωB97M-V": -5.4, "PBE0-D3(BJ)": -2.7, "r²SCAN-D4": 1.7, "LC-ωPBE-D3(BJ)": -8.3, "ωB97M-V in C-PCM": -5.5}}], "net_reaction": {"about": "That bond's reaction with the neutral reagent, between separate molecules in the continuum with no explicit water, each at 1 mol/L but for water, which is pure. The path's own products may differ from these, as by taking up water. Against eight measured equilibria, ωB97M-V's net reactions are 28 kJ/mol (109%) too favourable for the four in which HF replaces a borate's OH, and 6 (47%) off on average for the rest.", "smiles": "OO + [SiH3][GeH3] >> O + O[SiH2][GeH3]", "free_energy_at_25_C_kJ_per_mol": {"ωB97M-V": -407.2, "PBE0-D3(BJ)": -400.9, "r²SCAN-D4": -403.2, "LC-ωPBE-D3(BJ)": -407.7, "CCSD(T)": -419.1, "ωB97M-V in C-PCM": -404.7}, "energy_without_thermal_terms_by_ωB97M-V_kJ_per_mol": -424.7}, "starts_in_the_search": 8663, "series": ["Si–H, with H or GeH₃ on the centre, in which what changes is the number of GeH₃ groups on the centre", "Si(GeH₃)–H, with H or OH on the centre, in which what changes is the number of OH groups on the centre", "Si(GeH₃)–H, with H or F on the centre, in which what changes is the number of F groups on the centre", "SiH₂(GeH₃)–H with each etchant"], "structures_ang": {"the separate cluster": ["Si -0.064 -1.006 -0.659", "Ge 0.063 0.990 0.649", "H -1.444 -1.201 -1.174", "H 0.865 -0.924 -1.816", "H 0.305 -2.189 0.162", "H -0.323 2.220 -0.197", "H 1.495 1.201 1.182", "H -0.896 0.911 1.854"], "the reactants' complex": ["Ge -1.945 -0.329 -1.188", "Si -1.215 1.882 -1.721", "H -2.110 2.877 -1.074", "O 1.887 -0.089 2.147", "O 1.575 0.839 1.087", "N -0.708 1.849 1.989", "O 1.335 -2.915 -0.921", "O 0.356 -2.214 1.532", "O 2.097 -0.337 -1.332", "H -3.386 -0.539 -1.702", "H -1.952 -0.564 0.336", "H -1.045 -1.394 -1.843", "H 0.173 2.126 -1.258", "H -1.268 2.089 -3.192", "H 1.334 -0.889 1.915", "H -0.662 1.980 3.002", "H -1.485 1.209 1.808", "H 1.639 -1.997 -1.142", "H 1.889 0.110 -0.473", "H 0.684 1.258 1.403", "H -0.537 -1.870 1.375", "H 0.662 -2.529 0.643", "H -0.970 2.754 1.590", "H 3.052 -0.224 -1.449", "H 0.600 -3.083 -1.531"], "saddle 1": ["Ge -1.101 1.860 -2.063", "Si -2.473 -0.022 -1.505", "H -3.198 0.010 -0.210", "O -0.679 -0.389 -0.115", "O -0.744 -1.729 0.449", "N 1.911 -0.078 -0.596", "O -0.408 1.207 1.994", "O 1.498 -2.317 1.966", "O 2.244 0.352 2.262", "H -0.297 2.433 -0.875", "H -1.945 3.022 -2.641", "H -0.067 1.482 -3.151", "H -2.034 -1.372 -1.952", "H -3.627 0.207 -2.469", "H 2.051 -0.612 2.304", "H 2.275 0.171 0.345", "H 0.843 -0.225 -0.491", "H -0.505 2.108 1.652", "H 1.346 0.760 2.252", "H -0.860 -2.293 -0.338", "H 0.693 -2.143 1.422", "H 1.174 -2.793 2.746", "H 2.104 0.679 -1.258", "H 2.365 -0.935 -0.925", "H -0.564 0.616 1.198"], "intermediate 1": ["Ge -1.139 1.983 -1.832", "Si -2.316 -0.072 -1.371", "H -3.174 -0.187 -0.155", "O -0.740 -0.452 -0.200", "O -0.813 -1.773 0.411", "N 1.923 -0.206 -0.699", "O -0.330 1.260 1.881", "O 1.386 -2.303 2.053", "O 2.297 0.324 2.089", "H -0.775 2.052 -3.339", "H 0.168 2.298 -1.063", "H -2.089 3.183 -1.584", "H -1.972 -1.359 -2.056", "H -3.458 0.314 -2.342", "H 2.060 -0.623 2.225", "H 2.263 0.061 0.251", "H 0.869 -0.314 -0.631", "H -0.394 2.148 1.497", "H 1.420 0.774 2.102", "H -0.800 -2.371 -0.360", "H 0.596 -2.135 1.489", "H 1.032 -2.682 2.872", "H 2.162 0.523 -1.378", "H 2.356 -1.090 -0.985", "H -0.534 0.649 1.125"], "saddle 2": ["Ge -0.317 3.083 -0.615", "Si -0.298 1.727 1.386", "H 1.314 1.688 1.418", "O 0.470 0.158 1.565", "O -0.497 -1.208 1.609", "N 1.829 -0.978 -0.643", "O -0.254 -0.536 -2.501", "O -2.095 -1.148 -0.579", "O 1.088 -3.320 0.867", "H 0.623 4.315 -0.524", "H -1.717 3.633 -1.006", "H 0.177 2.305 -1.867", "H -0.433 2.669 2.548", "H -1.705 1.174 1.328", "H 2.779 -0.722 -0.926", "H -0.848 -1.145 2.514", "H 1.153 -0.830 -1.429", "H 1.512 -0.402 0.164", "H 1.789 -1.967 -0.335", "H -0.258 0.430 -2.594", "H -0.970 -0.726 -1.841", "H -1.574 -1.131 0.265", "H -2.756 -0.447 -0.477", "H 0.520 -3.985 0.450", "H 0.467 -2.638 1.222"], "the products' complex": ["Ge 2.488 1.895 1.164", "Si 2.387 -0.292 0.174", "H 0.126 -3.336 1.040", "O -0.005 -0.052 -2.692", "O 0.884 -0.662 -0.287", "N -1.251 0.728 0.630", "O -2.573 -1.632 1.638", "O -2.143 1.496 -1.998", "O -0.429 -2.823 0.435", "H 3.914 2.290 1.623", "H 1.573 2.013 2.408", "H 2.020 2.996 0.180", "H 3.359 -0.301 -0.965", "H 2.934 -1.257 1.179", "H -0.242 -0.883 -3.131", "H -0.364 0.229 0.318", "H -1.032 1.460 1.312", "H 0.363 -0.320 -1.793", "H -1.882 0.021 1.054", "H -1.838 -2.147 1.215", "H -3.376 -1.905 1.169", "H -1.966 2.403 -2.290", "H -1.380 0.961 -2.340", "H -1.694 1.145 -0.212", "H 0.129 -2.028 0.168"]}, "run_times": ["search by a learned potential (OrbMol-v2) plus a model of solvation (25 atoms): 852 s on 32 vCPUs (AMD EPYC).", "convergence of saddles, with the descents to their ends, by B3LYP-D4 in C-PCM water, in PySCF, 3 runs (25 atoms): 833 to 1,238 s each on 8 vCPUs (AMD EPYC, Intel Xeon).", "relaxation of the lowest candidates by B3LYP-D4 in C-PCM water, in PySCF, 3 runs (25 atoms): 278 to 414 s each on 8 vCPUs (AMD EPYC, Intel Xeon).", "vibrations by B3LYP-D4 in C-PCM water, in PySCF, 6 runs (17 to 25 atoms): 131 to 751 s each on 16 vCPUs (AMD EPYC, Intel Xeon).", "def2-TZVPD single points in PySCF, in four functionals in SMD water, and in ωB97M-V also in C-PCM and a vacuum, 12 runs (3 to 25 atoms): 18 to 862 s each on 4 vCPUs (AMD EPYC, Intel Xeon).", "search by a learned potential (OrbMol-v2) plus a model of solvation, 4 runs (3 to 9 atoms): 10 to 60 s each on 4 vCPUs (AMD EPYC).", "relaxation of the lowest candidates by B3LYP-D4 in C-PCM water, in PySCF, 5 runs (3 to 17 atoms): 14 to 174 s each on 4 vCPUs (AMD EPYC).", "vibrations by B3LYP-D4 in C-PCM water, in PySCF, 4 runs (3 to 9 atoms): 7 to 129 s each on 4 vCPUs (AMD EPYC).", "search by a learned potential (OrbMol-v2) plus a model of solvation (17 atoms): 508 s on 16 vCPUs (AMD EPYC)."]}